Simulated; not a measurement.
{"formula": "FeCoIr4", "space_group": "Cmc2_1", "property": "Mössbauer parameters", "of": {"nucleus": "193Ir"}, "method": {"name": "r²SCAN", "program": "dft", "known_error": "These runs use the DFT code's usual PAW data, as the ground state did."}, "notes": ["The hyperfine field rests on the calculated magnetic order, leaves out its orbital and dipolar parts, which can be as large, and isn't given as a value. It has hardly been tested at this nucleus, and may be several times off.", "Spin–orbit coupling is left out, which can move the gradients at and beside Ir. In our tests it moved some heavy elements' by next to nothing, and Bi's in Bi₂Se₃ by over half.", "The gradients are those of the magnetic state, whose order, uneven filling of the orbitals or slight distortion can give a site a gradient or an asymmetry that the structure's symmetry forbids.", "The remaining notes are on the crystal's structure and ground state.", "r²SCAN puts the magnetic metals Cr, Fe and Co too low in energy beside many of their compounds, so one that has been made can seem unstable, most of all where that element is among its competing phases.", "r²SCAN can give a metal moments that are too large, or that the real one lacks, and can choose the wrong order."], "structure": {"cell": {"a": 3.774, "b": 11.225, "c": 7.6}, "sites": [["Fe", "4a", 0, 0.1643, 0], ["Co", "4a", 0, 0.3363, 0.2475], ["Ir", "4a", 0, 0.0008, 0.7529], ["Ir", "4a", 0, 0.1711, 0.5033], ["Ir", "4a", 0, 0.33, 0.7553], ["Ir", "4a", 0, 0.4987, 0.5015]], "relaxed_in": "r²SCAN", "starting_structure": "a calculated one from the Alexandria database"}, "values": {"sites": {"Ir1": {"isomer_shift_mm_per_s": 0.43, "quadrupole_splitting_mm_per_s": 0.68, "Vzz_1e21_V_per_m2": 4.35, "asymmetry": 0.35, "Vzz_axis": "along b", "contact_hyperfine_field_T": null}, "Ir2": {"isomer_shift_mm_per_s": 0.48, "quadrupole_splitting_mm_per_s": 1.0, "Vzz_1e21_V_per_m2": 6.39, "asymmetry": 0.25, "Vzz_axis": "along a", "contact_hyperfine_field_T": null}, "Ir3": {"isomer_shift_mm_per_s": 0.49, "quadrupole_splitting_mm_per_s": 1.1, "Vzz_1e21_V_per_m2": 7.1, "asymmetry": 0.14, "Vzz_axis": "along a", "contact_hyperfine_field_T": null}, "Ir4": {"isomer_shift_mm_per_s": 0.4, "quadrupole_splitting_mm_per_s": 0.6, "Vzz_1e21_V_per_m2": 3.88, "asymmetry": 0.04, "Vzz_axis": "at 35° to its shortest bond (to Co)", "contact_hyperfine_field_T": null}}, "mean_isomer_shift_mm_per_s": 0.45}, "ground_state": {"method": "r²SCAN", "program": "dft", "energy_above_hull_meV_per_atom": 76, "magnetic_order": "antiferromagnetic"}, "notes_on_the_results": {"notes": ["The parameters are for atoms at rest. Velocities are for the γ ray of 73 keV. The splitting has the sign of eQVzz, for the ground level's tabulated quadrupole moment Q of +751 mb (Stone, IAEA, INDC(NDS)-0833, 2021). A site's number counts its element's sites in the structure's order.", "At Ir1 the calculation gives a contact hyperfine field of size 18.0 T.", "At Ir2 the calculation gives a contact hyperfine field of size 47.7 T.", "At Ir3 the calculation gives a contact hyperfine field of size 48.9 T.", "At Ir4 the calculation gives a contact hyperfine field of size 23.0 T.", "By Löwdin's projections in the DFT code, Ir1's d orbitals hold 7.95 electrons, and dxy + dx²−y² − (dxz + dyz)/2 − dz² is −0.04, with z along the axis of Vzz; Ir2's d orbitals hold 7.93 electrons, and dxy + dx²−y² − (dxz + dyz)/2 − dz² is +0.01, with z along the axis of Vzz; Ir3's d orbitals hold 7.94 electrons, and dxy + dx²−y² − (dxz + dyz)/2 − dz² is 0.00, with z along the axis of Vzz. These counts move charge from anions to cations, so they compare only between sites with like neighbours, and to about 0.03 electron. A positive imbalance makes Vzz more positive, but uneven p orbitals, which aren't counted, often outweigh it.", "The isomer shift is against Ir metal, from the density at the nucleus by a straight line that is fitted to the measured shifts of 7 sites. So few sites make the known error itself unsure, and five of them are complex ions, which we calculated in salts of our own choice."]}, "run_times": {"this_property": ["r²SCAN single point with electric field gradients (24 atoms, 576 k-points, spin-polarised): 3.2 min on 16 vCPUs (Intel Xeon).", "r²SCAN single point with electric field gradients on a coarser k-mesh as a check (24 atoms, 300 k-points, spin-polarised): 4.0 min on 16 vCPUs (Intel Xeon).", "r²SCAN single point (24 atoms, 320 k-points, spin-polarised): 1.9 min on 16 vCPUs (AMD EPYC).", "Together these used 2.4 vCPU-hours."]}}